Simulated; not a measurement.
{"formula": "MnTi4N5", "space_group": "I4/m", "property": "relaxed structure and formation energy", "method": {"name": "r²SCAN", "program": "dft", "known_error": "On magnetic metals in our tests, it missed measured formation enthalpies by 0.08 eV per atom and volumes by 2% on average. Its competing phases and elements may have used any of our builds. Put on one zero, their energies agreed within 0.13 meV per atom in nine of ten, but about one magnetic run in fifty ended in another state."}, "notes": ["A learned potential took the relaxation's first steps, and DFT finished it. No distortion of lower symmetry was looked for, except any that an order of spins or orbitals brings, so the crystal may be unstable against one.", "The hull is built from a list of measured and predicted phases of these elements, in the same method. Most of those were relaxed by a learned potential and then loosely by DFT, which in a few left the potential's cell as it was.", "In our tests the cohesive energies of 22 transition metals missed by 0.4 eV per atom on average, and a compound carries its elements' errors in proportion.", "The states at the Fermi level are averaged over about 0.1 eV.", "A label such as N1 counts that element's sites, in the structure's order.", "Our list of phases has no other structure of this formula, so none was compared.", "r²SCAN can give a metal moments that are too large, or that the real one lacks, and can choose the wrong order."], "structure": {"cell": {"a": 6.726, "c": 4.213}, "sites": [["Mn", "2a", 0, 0, 0], ["Ti", "8h", 0.1995, 0.3937, 0], ["N", "2b", 0, 0, 0.5], ["N", "8h", 0.1001, 0.6947, 0]], "relaxed_in": "r²SCAN", "before_relaxation": {"source": "a calculated one from the Alexandria database", "space_group": "I4/m", "cell": {"a": 6.729, "c": 4.224}, "sites": [["Mn", "2a", 0, 0, 0], ["Ti", "8h", 0.2007, 0.394, 0], ["N", "2b", 0, 0, 0.5], ["N", "8h", 0.0999, 0.6983, 0]]}}, "values": {"formation_energy_eV_per_atom": -1.657, "energy_above_hull_meV_per_atom": 21, "cohesive_energy_eV_per_atom": 6.25, "band_gap_eV": 0.0, "states_at_fermi_level_per_eV_per_atom": 0.37, "unenhanced_sommerfeld_coefficient_mJ_per_K2_per_mol_of_atoms": 0.88, "density_g_per_cm3": 5.51, "volume_Å3_per_atom": 9.53, "magnetic_order": "antiferromagnetic", "kind_of_order_is_decided_in_this_method": true, "net_moment_μB_per_formula_unit": 0.0, "dimensions_of_bonding": 3, "is_polar": false, "nearest_neighbours_Å": {"Ti–N": 2.1, "Mn–N": 2.11}, "neighbours": {"Mn": "6 N (2 at 2.11 and 4 at 2.16 Å) and 12 Ti (4 at 2.97 and 8 at 3.01 Å) [MnN₆ octahedron]", "Ti": "6 N at 2.10 to 2.14 Å, 9 Ti at 2.94 to 3.04 Å and 3 Mn (1 at 2.97 and 2 at 3.01 Å) [TiN₆ octahedron]", "N1": "2 Mn at 2.11 Å and 4 Ti at 2.14 Å", "N2": "5 Ti (2 at 2.10, 2 at 2.11 and 1 at 2.13 Å) and 1 Mn at 2.16 Å"}, "lowest_mixture_of_other_formulas": [{"formula": "Ti10N11", "space_group": "P-1", "share_of_atoms": 0.7, "formation_energy_eV_per_atom": -1.888, "structure_is_from": "our own calculations"}, {"formula": "Mn3N2", "space_group": "I4/mmm", "share_of_atoms": 0.167, "formation_energy_eV_per_atom": -0.585, "structure_is_from": "the Materials Project"}, {"formula": "TiN", "space_group": "Fm-3m", "share_of_atoms": 0.133, "formation_energy_eV_per_atom": -1.943, "structure_is_from": "the Materials Project"}], "energy_above_that_mixture_meV_per_atom": 21}, "notes_on_the_results": {"notes": ["Through its 6 N, Mn shares edges with 12 Ti, and corners with 2 Mn (Mn–N–Mn 180°) and 4 Ti. Through its 6 N, Ti shares edges with 3 Mn and 9 Ti, and corners with 1 Mn and 5 Ti (Ti–N–Ti 177 to 180°).", "The formation energy is relative to antiferromagnetic δ-Mn (lower in r²SCAN than its usual form), ω-Ti (lower in r²SCAN than its usual form) and N₂ molecules."]}, "run_times": {"relaxation_and_ground_state": ["The learned potential PET-OMat, first guess at the structure, which DFT may not use (10 atoms): 13 s on 4 vCPUs (AMD EPYC).", "r²SCAN single point, 6 runs (10 atoms, spin-polarised): from 8 s (96 k-points) to 15 s (500 k-points, light settings) on 4 vCPUs (AMD EPYC), summing to 63 s.", "r²SCAN single point, 16 runs (spin-polarised): from 7 s (10 atoms, 648 k-points, light settings) to 39 s (40 atoms, 160 k-points, light settings) on 16 vCPUs (AMD EPYC), summing to 4.2 min.", "r²SCAN relaxation, 7 runs (spin-polarised): from 10 s (10 atoms, 384 k-points, 6 steps) to 33 s (20 atoms, 576 k-points, 4 steps) on 16 vCPUs (AMD EPYC), summing to 2.4 min.", "r²SCAN single point with band energies (20 atoms, 576 k-points, bands at 347 k-points, spin-polarised): 40 s on 16 vCPUs (AMD EPYC).", "Together these used 2.0 vCPU-hours."]}}